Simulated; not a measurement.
{"formula": "BaCoO2Cl", "space_group": "Cmcm", "property": "relaxed structure and formation energy", "method": {"name": "r²SCAN+U (U = 2.3 eV on Co)", "program": "dft", "known_error": "On oxides and halides with a U in our tests, it missed measured formation enthalpies by 0.03 eV per atom and volumes by 1% on average. Its competing phases and elements may have used any of our builds. Put on one zero, their energies agreed within 0.13 meV per atom in nine of ten, but about one magnetic run in fifty ended in another state."}, "notes": ["A learned potential took the relaxation's first steps, and DFT finished it. No distortion of lower symmetry was looked for, except any that an order of spins or orbitals brings, so the crystal may be unstable against one.", "The hull is built from a list of measured and predicted phases of these elements, in the same method. Most of those were relaxed by a learned potential and then loosely by DFT, which in a few left the potential's cell as it was.", "The energies of the metals with a U, and of O₂, F₂ and Cl₂, each have a shift that is fitted to measured formation enthalpies.", "The formation energy is relative to bcc Ba, Co's fitted energy, O₂'s fitted energy and Cl₂'s fitted energy.", "Our list of phases has no other structure of this formula, so none was compared.", "In our tests on oxides, the gap in r²SCAN with a U missed measured ones by 0.5 eV on average, and was about as often too wide as too narrow.", "r²SCAN+U can choose the wrong magnetic order, or give one to a crystal that really has none."], "caution": "Some of these results are doubtful; see the notes after them.", "values": {"formation_energy_eV_per_atom": -2.124, "energy_above_hull_meV_per_atom": 18, "band_gap_eV": 2.18, "gap_is_direct": true, "least_direct_gap_eV": 2.18, "density_g_per_cm3": 4.23, "volume_Å3_per_atom": 20.68, "magnetic_order": "antiferromagnetic", "kind_of_order_is_decided_in_this_method": true, "net_moment_μB_per_formula_unit": 0.0, "dimensions_of_bonding": 3, "is_polar": false, "nearest_neighbours_Å": {"Co–O": 1.83, "Ba–O": 2.73, "Ba–Cl": 3.18}, "neighbours": {"Ba": "4 O at 2.73 Å and 4 Cl (2 at 3.18 and 2 at 3.28 Å) [BaO₄Cl₄ square antiprism]", "Co": "4 O at 1.83 Å [CoO₄ square, angles 85 to 95°]", "O": "2 Co at 1.83 Å (95° apart) and 2 Ba at 2.73 Å", "Cl": "4 Ba (2 at 3.18 and 2 at 3.28 Å)"}, "shortest_distances_of_other_pairs_Å": {"Co–Co": 2.7, "Ba–Co": 3.41}, "lowest_mixture_of_other_formulas": [{"formula": "Ba4OCl6", "space_group": "P6_3mc", "share_of_atoms": 0.367, "formation_energy_eV_per_atom": -2.984, "structure_is_from": "the Materials Project"}, {"formula": "Co3O4", "space_group": "Fd-3m", "share_of_atoms": 0.327, "formation_energy_eV_per_atom": -1.309, "structure_is_from": "the Materials Project"}, {"formula": "Ba8Co7O21", "space_group": "Cc", "share_of_atoms": 0.24, "formation_energy_eV_per_atom": -2.042, "structure_is_from": "the Materials Project"}, {"formula": "BaCoO3", "space_group": "P6_3/mmc", "share_of_atoms": 0.067, "formation_energy_eV_per_atom": -1.956, "structure_is_from": "the Materials Project"}], "energy_above_that_mixture_meV_per_atom": 18}, "structure": {"cell": {"a": 5.758, "b": 13.329, "c": 5.39}, "sites": [["Ba", "4c", 0, 0.1279, 0.25], ["Co", "4c", 0, 0.4914, 0.25], ["O", "8e", 0.286, 0, 0], ["Cl", "4c", 0, 0.7452, 0.25]], "relaxed_in": "r²SCAN+U (U = 2.3 eV on Co)", "before_relaxation": {"source": "a calculated one from the Alexandria database", "space_group": "Cmcm", "cell": {"a": 5.802, "b": 13.682, "c": 5.418}, "sites": [["Ba", "4c", 0, 0.1282, 0.25], ["Co", "4c", 0, 0.4911, 0.25], ["O", "8e", 0.2849, 0, 0], ["Cl", "4c", 0, 0.7458, 0.25]]}}, "notes_on_the_results": {"notes": ["Through its 4 O and 4 Cl, Ba shares edges with 6 Ba and 2 Co, and corners with 4 Ba and 4 Co. Through its 4 O, Co shares edges with 2 Ba and 2 Co, and corners with 4 Ba.", "The relaxed crystal is itself among the listed phases, one from Alexandria.", "Occupations of the d shells' natural orbitals, out of 1 for each spin, with U = 2.3 eV on Co: Co, majority 1.00 × 3, 0.97, 0.55 and minority 1.00, 0.96, 0.37, 0.14 × 2.", "The electrons with a U may settle in several states, and this is the lowest that a search found in this cell.", "The band gap is direct, at the zone-boundary point k = (0.5, 0.5, 0.5). Here k is in the reciprocal axes of the conventional cell."]}, "run_times": {"relaxation_and_ground_state": ["The learned potential PET-OMat, first guess at the structure, which DFT may not use (10 atoms): 7 s on 4 vCPUs (Intel Xeon).", "r²SCAN+U single point, 17 runs (spin-polarised): from 11 s (10 atoms, 48 k-points) to 68 s (10 atoms, 200 k-points) on 4 vCPUs, summing to 9.3 min.", "r²SCAN+U single point, 8 runs (20 atoms, spin-polarised, light settings): from 6 s (32 k-points) to 25 s (64 k-points) on 16 vCPUs, summing to 1.8 min.", "r²SCAN+U search for the lowest filling of the orbitals, 3 runs (10 atoms, 3×3×3 k-mesh, spin-polarised, light settings): 18 s to 6.6 min each on 4 vCPUs, summing to 9.3 min.", "r²SCAN+U relaxation, 2 runs (10 atoms, 48 k-points, spin-polarised): 23 s (6 steps) and 32 s (4 steps) on 4 vCPUs.", "r²SCAN+U single point (10 atoms, 48 k-points, light settings): 17 s on 4 vCPUs (Intel Xeon).", "r²SCAN+U single point with band energies, 2 runs (10 atoms, 200 k-points, spin-polarised): 19 s (bands at 14 k-points) and 25 s (bands at 59 k-points) on 16 vCPUs (Intel Xeon).", "Together these used 2.0 vCPU-hours."]}}